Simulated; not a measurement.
{"formula": "ScTiNi4Ga2", "space_group": "P-6m2", "property": "relaxed structure and formation energy", "method": {"name": "r²SCAN", "program": "dft", "known_error": "On alloys and other crystals with few anions or none in our tests, it missed measured formation enthalpies by 0.05 eV per atom and volumes by 1.5% on average. Its competing phases and elements may have used any of our builds. Put on one zero, their energies agreed within 0.13 meV per atom in nine of ten, but about one magnetic run in fifty ended in another state."}, "notes": ["A learned potential took the relaxation's first steps, and DFT finished it. No distortion of lower symmetry was looked for, except any that an order of spins or orbitals brings, so the crystal may be unstable against one.", "The hull is built from a list of measured and predicted phases of these elements, in the same method. Most of those were relaxed by a learned potential and then loosely by DFT, which in a few left the potential's cell as it was.", "In our tests the cohesive energies of 22 transition metals missed by 0.4 eV per atom on average, and a compound carries its elements' errors in proportion.", "The states at the Fermi level are averaged over about 0.1 eV.", "A label such as Ni1 counts that element's sites, in the structure's order.", "Our list of phases has no other structure of this formula, so none was compared."], "structure": {"cell": {"a": 4.009, "c": 7.841}, "sites": [["Sc", "1a", 0, 0, 0], ["Ti", "1d", "1/3", "2/3", 0.5], ["Ni", "2g", 0, 0, 0.3442], ["Ni", "2h", "1/3", "2/3", 0.1771], ["Ga", "2i", "2/3", "1/3", 0.2577]], "relaxed_in": "r²SCAN", "before_relaxation": {"source": "a calculated one from the Open Quantum Materials Database", "space_group": "P-6m2", "cell": {"a": 4.053, "c": 7.868}, "sites": [["Sc", "1a", 0, 0, 0], ["Ti", "1d", "1/3", "2/3", 0.5], ["Ni", "2g", 0, 0, 0.3446], ["Ni", "2h", "1/3", "2/3", 0.1762], ["Ga", "2i", "2/3", "1/3", 0.2575]]}}, "values": {"formation_energy_eV_per_atom": -0.54, "energy_above_hull_meV_per_atom": 36, "cohesive_energy_eV_per_atom": 4.67, "band_gap_eV": 0.0, "states_at_fermi_level_per_eV_per_atom": 0.73, "unenhanced_sommerfeld_coefficient_mJ_per_K2_per_mol_of_atoms": 1.71, "density_g_per_cm3": 7.11, "volume_Å3_per_atom": 13.64, "magnetic_order": "none", "dimensions_of_bonding": 3, "is_polar": false, "nearest_neighbours_Å": {"Ni–Ga": 2.4, "Ti–Ni": 2.53, "Sc–Ni": 2.7}, "neighbours": {"Sc": "8 Ni at 2.70 Å and 6 Ga at 3.07 Å", "Ti": "8 Ni (2 at 2.53 and 6 at 2.62 Å) and 6 Ga at 2.99 Å", "Ni1": "3 Ga at 2.41 Å, 4 Ni (1 at 2.44 and 3 at 2.66 Å), 3 Ti at 2.62 Å and 1 Sc at 2.70 Å", "Ni2": "3 Ga at 2.40 Å, 1 Ti at 2.53 Å, 4 Ni (3 at 2.66 and 1 at 2.78 Å) and 3 Sc at 2.70 Å", "Ga": "6 Ni (3 at 2.40 and 3 at 2.41 Å), 3 Ti at 2.99 Å and 3 Sc at 3.07 Å"}, "shortest_distances_of_other_pairs_Å": {"Ga–Ga": 3.8}, "lowest_mixture_of_other_formulas": [{"formula": "TiNi3", "space_group": "P6_3/mmc", "share_of_atoms": 0.5, "formation_energy_eV_per_atom": -0.465, "structure_is_from": "the Materials Project"}, {"formula": "ScNiGa2", "space_group": "Cmcm", "share_of_atoms": 0.5, "formation_energy_eV_per_atom": -0.686, "structure_is_from": "the Materials Project"}], "energy_above_that_mixture_meV_per_atom": 36}, "notes_on_the_results": {"notes": ["The formation energy is relative to hcp Sc (ferromagnetic in r²SCAN, unlike the real metal; the moments lower that metal by about 40 meV per Sc atom), ω-Ti (lower in r²SCAN than its usual form), ferromagnetic fcc Ni and α-Ga.", "No lower state came from starting with parallel or opposed spins."]}, "run_times": {"relaxation_and_ground_state": ["The learned potential PET-OMat, first guess at the structure, which DFT may not use (8 atoms): 9 s on 4 vCPUs (AMD EPYC).", "r²SCAN single point, 18 runs: from 10 s (8 atoms, 405 k-points, light settings) to 44 s (16 atoms, 243 k-points, spin-polarised, light settings) on 4 vCPUs (AMD EPYC), summing to 5.3 min.", "r²SCAN single point, 2 runs (16 atoms, spin-polarised, light settings): 23 s (300 k-points) and 29 s (250 k-points) on 16 vCPUs (AMD EPYC).", "r²SCAN relaxation (8 atoms, 405 k-points, 6 steps): 20 s on 4 vCPUs (AMD EPYC).", "r²SCAN relaxation (8 atoms, 1,008 k-points, 4 steps): 10 s on 16 vCPUs (AMD EPYC).", "r²SCAN single point with band energies (8 atoms, 500 k-points, bands at 168 k-points): 23 s on 4 vCPUs (AMD EPYC).", "Together these used 41 vCPU-minutes."]}}